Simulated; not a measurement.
{"formula": "PrCo2Ga", "space_group": "P2/m", "property": "magnetic ordering temperature, exchange couplings and magnons", "method": {"name": "r²SCAN linear response, with a classical Monte Carlo", "program": "Our DFT code and UppASD 6.0.2"}, "notes": ["These values belong to the calculated collinear order, which may well not be the real one, and another order would have others.", "The spins are turned slightly, with all the electrons free to relax, and the energy is mapped on E = −Σ J e·e over pairs of unit vectors, so a positive J favours parallel spins.", "The Curie–Weiss temperature is much rougher than an ordering temperature, and can have the wrong sign where couplings compete.", "A coupling's neighbours are the number of such pairs that an atom of its first site has, on average.", "An element's sites are numbered as they come in the structure.", "The remaining notes are on the crystal's structure and ground state.", "Pr is calculated as trivalent, with its 4f electrons held in the core, so their moment and levels are left out. Its PAW file is pslibrary's, regenerated with an added f projector that was set by agreement with VASP.", "r²SCAN puts the magnetic metals Cr, Fe and Co too low in energy beside many of their compounds, so one that has been made can seem unstable, most of all where that element is among its competing phases.", "r²SCAN can give a metal moments that are too large, or that the real one lacks, and can choose the wrong order."], "caution": "The crystal's structure or ground state is in some doubt; see the notes after the results.", "structure": {"cell": {"a": 5.472, "b": 3.69, "c": 7.045, "beta": 91.47}, "sites": [["Pr", "2m", 0.2449, 0, 0.6758], ["Co", "1b", 0, 0.5, 0], ["Co", "1e", 0.5, 0.5, 0], ["Co", "2n", 0.3123, 0.5, 0.3401], ["Ga", "2m", 0.2533, 0, 0.1225]], "relaxed_in": "r²SCAN", "starting_structure": "a calculated one from the Materials Project"}, "values": {"curie_temperature_without_4f_moments_K": null, "mean_field_temperature_without_4f_moments_K": 609, "curie_weiss_temperature_without_4f_moments_K": 165, "model_keeps_the_order": true, "magnon_bandwidth_meV": null, "mean_spins_with_what_they_induce_μB": {"Co2": 1.03, "Co1": 1.19, "Co3": 1.07}, "chief_couplings": [{"pair": "Co2–Co3", "distance_Å": 2.63, "neighbours": 2, "spins": "parallel", "J_meV": 41.5}, {"pair": "Co2–Co1", "distance_Å": 2.74, "neighbours": 2, "spins": "opposed", "J_meV": -6.6}, {"pair": "Co1–Co3", "distance_Å": 2.91, "neighbours": 2, "spins": "opposed", "J_meV": -31.1}, {"pair": "Co3–Co3", "distance_Å": 3.01, "neighbours": 1, "spins": "parallel", "J_meV": 2.5}, {"pair": "Co3–Co3", "distance_Å": 3.69, "neighbours": 2, "spins": "parallel", "J_meV": 29.7}, {"pair": "Co3–Co3", "distance_Å": 4.14, "neighbours": 1, "spins": "parallel", "J_meV": 22.6}, {"pair": "Co3–Co3", "distance_Å": 5.26, "neighbours": 1, "spins": "parallel", "J_meV": 6.8}, {"pair": "Co2–Co2", "distance_Å": 3.69, "neighbours": 2, "spins": "parallel", "J_meV": 22.8}, {"pair": "Co1–Co1", "distance_Å": 3.69, "neighbours": 2, "spins": "parallel", "J_meV": 28.0}]}, "ground_state": {"method": "r²SCAN", "program": "our DFT code", "energy_above_hull_meV_per_atom": 236, "magnetic_order_without_4f_moments": "ferrimagnetic"}, "notes_on_the_results": {"notes": ["In this calculation it is a metal. The moment on Pr (0.28 μB) counts as induced, and not as a spin. Induced moments are by Hirshfeld's partitioning. The 4f spins of Pr are left out, since those electrons are held in the core. So these results are for the other spins alone. In the real crystal the 4f spins couple to those, which can change the order, its temperature and its magnons, most where the other spins' own couplings are weak.", "All of one atom's couplings add up to: Co2 +127, Co1 +172, Co3 +161 meV. In such a sum each counts as positive where it favours this order. The model fades them out between 12 and 24 Å, and each sum is of the faded ones, though the chief couplings are given whole. In the model, parallel spins lie 53 meV per spin above this order, with the structure held.", "This order isn't quite stable in the model, but cooling it in UppASD finds nothing that is lower by a thousandth of its energy. But our DFT code, with all the couplings that its k-mesh gives and none faded out, warned that the order is unstable. So it is doubtful that the order holds, though the model keeps it.", "In a classical Monte Carlo (UppASD) it orders at 390 K, against 609 K in mean field. In one direction the order has next to no stiffness, so the Monte Carlo's figure depends much on the shape of the sample that was simulated, and isn't given as a value. In a ferrimagnet the Curie–Weiss temperature describes only the susceptibility far above the transition, and says little about the transition itself.", "Since this order isn't stable in the model, it has no magnons.", "The response is on a k-mesh of 700 points, with a smearing of 0.1 eV.", "A metal's distant couplings converge slowly. In our test on 142 metals of up to 16 atoms, by the force theorem, a k-mesh 1.5 times as fine, with the couplings faded out by 36 Å, changed the mean-field temperature by a median 1%. It changed those stiffnesses and magnon speeds that we would give as values by a median 3%, and one in ten by over 14%, and it reversed the order's stability against small turns in 9 of the metals.", "The remaining notes are on the crystal's structure and ground state.", "The crystal's relaxation began in space group Pmma with 8 atoms in the primitive cell, and didn't keep that symmetry.", "Against the structure on which the magnetic orders were first compared, the lowest one's relaxation strains the crystal by up to 3.8% and shifts atoms by up to 0.33 Å."]}, "run_times": {"this_property": ["Our DFT code, r²SCAN single point (8 atoms, 96 k-points, spin-polarised, light settings): 13 s on 4 vCPUs (AMD EPYC).", "Our DFT code, r²SCAN single point with exchange couplings (8 atoms, 700 k-points, spin-polarised): 3.4 min on 16 vCPUs (Intel Xeon).", "UppASD, classical Heisenberg Monte Carlo temperature scan with the model's ground state (4 spins and 3,277 couplings per cell, supercells of some thousands of spins): 4.8 min on 4 vCPUs (AMD EPYC).", "Together these used 74 vCPU-minutes."]}}